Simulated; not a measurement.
{"formula": "La2Ru2In", "space_group": "C2/c", "property": "plasma frequency and Fermi velocity", "method": {"name": "r²SCAN", "program": "The DFT code and BoltzTraP2 26.3.1", "known_error": "In our tests on 28 metals, its plasma frequencies missed the measured ones by 13% in the median and were mostly too high, most of all in the magnets Fe and FeSn, at 1.7 and 2.6 times the measured."}, "notes": ["BoltzTraP2 interpolated the bands from 1904 irreducible k-points. The sums over the Fermi surface are at 300 K, without spin–orbit coupling. The plasma frequency is Drude's, unscreened. All electrons are taken to have one mean free path λ, which isn't calculated. Correlations that make electrons heavier are left out."], "values": {"plasma_frequency_eV": 2.23, "rms_fermi_velocity_1e5_m_per_s": 3.3, "resistivity_times_mean_free_path_1e-16_ohm_m2": 35.0, "lowest_plasma_frequency_eV": 1.59, "highest_plasma_frequency_eV": 2.81, "resistivity_times_mean_free_path_along_best_axis_1e-16_ohm_m2": 22.8, "resistivity_times_mean_free_path_along_worst_axis_1e-16_ohm_m2": 63.5}, "structure": {"cell": {"a": 10.46, "b": 6.029, "c": 8.219, "beta": 112.91}, "sites": [["La", "8f", 0.1517, 0.1387, 0.1666], ["Ru", "8f", 0.1479, 0.3346, 0.5362], ["In", "4e", 0, 0.6085, 0.25]], "relaxed_in": "r²SCAN", "starting_structure": "a calculated one from the Open Quantum Materials Database"}, "ground_state": {"method": "r²SCAN", "program": "dft", "energy_above_hull_meV_per_atom": 28, "magnetic_order": "none"}, "notes_on_the_results": {"notes": ["The plasma frequency is 2.81 eV at 15° from a, 2.13 at 15° from the normal to the ab plane and 1.59 along b, with a root mean square of 2.23. On their own k-mesh, these sums have 0.42 states per eV and atom at the Fermi level.", "The resistivity times λ is 22.8 × 10⁻¹⁶ Ω m² at 16° from a, 38.2 at 16° from the normal to the ab plane and 63.5 along b, with a harmonic mean of 35.0."]}, "run_times": {"this_property": ["r²SCAN single point with band energies, 8 runs (10 atoms, 192 k-points): from 14 s (bands at 93 k-points) to 40 s (bands at 952 k-points) on 16 vCPUs (AMD EPYC), summing to 4.0 min.", "BoltzTraP2, band interpolation and Boltzmann transport, 4 runs (10 atoms): from 3 s (6 bands, 93 irreducible k-points) to 23 s (7 bands, 1,904 irreducible k-points) on 4 vCPUs (AMD EPYC), summing to 34 s.", "Together these used 66 vCPU-minutes."]}}